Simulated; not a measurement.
{"material": "amorphous SnO₂", "defect": "interstitial Ag", "method": "These results are calculated by density functional theory, in the hybrid HSE06 unless a key names another functional. The film is modelled by 6 periodic cells, with no surface, which were chosen from 8 for a low energy and a wide gap. First the learned potential PET-MAD-S 1.6 quenched them from the melt at about 60 K/ps, with springs to keep hot anions from pairing. r²SCAN then aged each by keeping whichever of over 100 local disturbances lowered it, and r²SCAN+rVV10 relaxed it to zero stress. Plain r²SCAN then relaxed its atoms once more. Each site is a random hollow of a cell. The film only relaxes about the defect, and isn't melted or annealed with it, so an impurity that was there during growth may be bonded otherwise. The search can move the defect by a bond or more, and to another place at each charge. Our plane-wave PAW DFT code relaxed each charge at fixed volume and spin, first in r²SCAN (500 eV) from distorted starts and from the neighbouring charges' structures, and then in HSE06 (450 eV) from the best of those, at the k-point (¼, ¼, ¼), with Γ too for the band edges. Spin–orbit coupling and zero-point motion are left out. Charged cells have Kumagai and Oba's correction, and vertical levels that of Gake et al., both in our own code, with the film's dielectric constants from perturbation theory in r²SCAN, at Γ in one to three of its cells.", "known_error": "In our tests, mostly on vacancies, H and main-group guests in oxides and nitrides, a site's thermodynamic level in HSE06 moved by 0.05 eV in VASP at the same structures (root mean square), by 0.2 in a cell four times as large, and by 0.2 with 60% more starts, which moved a mean of six sites by 0.1. Most hardly moved, and a few by 1 eV or more. Those starts moved HSE06's vertical levels by 0.4 eV, and formation energies in both HSE06 and r²SCAN by 0.2, apart from two sites in Si₃N₄. Where we compared them, HSE06's gaps of such cells lay from about 1.5 eV under measured ones (SiO₂ and AlN) to about 1 over (Nb₂O₅), so whether a level near an edge is in a real film's gap isn't settled.", "check_against_measurements": "In HSE06, eleven vertical levels in amorphous oxides were 0.9 eV from measured absorption, photoemission and detrapping energies (root mean square), which misses our bar of 0.6, though an absorption also has the attraction that these leave out. The error in a change was 1.2 eV, against 2.1 for predicting none. HSE06's thermodynamic levels in two silicate glasses failed against redox potentials in melts: under 80% of pairs were in order, and changes were worse than predicting none. A melt compensates each charge and these cells don't, and the errors follow the defect's charge, by about 1 eV for each unit.", "definitions": "A level is the Fermi level at which two relaxed charges are equal in energy, whatever barrier lies between them. A vertical level keeps the atoms of its first charge, and has no attraction between electron and hole. Each method's edges are its own highest filled and lowest empty levels of the same cell with nothing added. They can be tail states, and they and the film's own traps can lie on the miscoordinated atoms that a fast quench leaves. U is the level at which a charge gains an electron less that at which it loses one. It is given only at sites where every carrier is on or beside the defect, and the spin on the Ag changes in both steps with no bond between anions made or broken, so its mean needn't be the difference of the mean levels. A carrier counts as spread if under about half of it lies in a sphere of 15 atoms' volume. So small a cell can't hold a shallow, hydrogen-like state. A state with no unpaired electron is spin-restricted. Each method has its own state of each charge, which is the lowest that it found, except that one with a spread carrier has to be 0.7 eV lower to count, and one with a carrier trapped elsewhere 0.5 eV. Charges that weren't tried can be lower, as the film itself can trap further carriers. A bond is any contact within 0.45 Å of the covalent radii's sum that no third atom bridges at over 80°. Formation energies have the Fermi level at the method's own valence edge, and exchange atoms with fcc Ag. They leave out what the glass itself gained, where undoing the defect shows a gain. If the Ag held all the change, its formal valence would be the charge. An atom's spin or share is that in its Voronoi cell.", "charges_tried": ["+3", "+2", "+1", "0", "−1"], "site": "1 of 6", "place_angstrom": [2.09, 8.39, 10.09], "the_host_cells_atoms_by_number_of_bonds_in_r2scan": {"O": {"2": 5, "3": 62, "4": 3}, "Sn": {"5": 4, "6": 29, "7": 2}}, "structure_before_relaxing_made_from_the_r2scan_host": {"lattice_angstrom": [[10.602, -0.053, 0.239], [-0.054, 11.12, -0.264], [0.242, -0.263, 10.924]], "positions_angstrom": {"O1": [1.65, 2.74, 5.68], "O2": [2.66, 5.49, 4.96], "O3": [7.41, 0.37, 5.89], "O4": [7.92, 1.94, 10.71], "O5": [7.89, 7.02, 9.37], "O6": [4.14, 10.23, 9.63], "O7": [2.91, 3.25, 3.35], "O8": [1.44, 6.96, 2.18], "O9": [3.65, 5.37, 1.95], "O10": [7.03, 9.07, 6.51], "O11": [3.47, 8.07, 3.47], "O12": [10.65, 2.33, 10.8], "O13": [3.92, 4.09, 7.29], "O14": [6.04, 5.16, 8.95], "O15": [4.78, 7.56, 8.81], "O16": [5.11, 10.48, 3.61], "O17": [9.92, 7.52, 5.98], "O18": [1.2, 3.6, 8.35], "O19": [5.1, 0.08, 7.73], "O20": [2.6, 2.43, 0.7], "O21": [1.76, 8.04, 5.67], "O22": [6.8, 9.24, 9.36], "O23": [4.66, 9.25, 1.39], "O24": [6.0, 4.23, 0.2], "O25": [6.29, 0.24, 0.86], "O26": [1.23, 9.69, 3.37], "O27": [10.28, 8.67, 0.26], "O28": [3.11, 0.75, 3.04], "O29": [4.24, 9.07, 6.22], "O30": [2.21, -0.26, 6.39], "O31": [0.73, 4.78, 10.64], "O32": [10.18, 0.69, 7.74], "O33": [8.98, 3.09, 8.54], "O34": [6.59, 1.6, 3.68], "O35": [6.72, 6.08, 1.84], "O36": [3.02, 1.63, 8.25], "O37": [5.17, 6.5, 6.67], "O38": [0.28, 1.32, 3.95], "O39": [4.67, 1.36, 5.63], "O40": [7.97, 6.03, 4.22], "O41": [9.54, 6.23, 1.57], "O42": [0.48, 0.4, 1.63], "O43": [7.64, 8.59, 0.93], "O44": [5.81, 3.66, 4.88], "O45": [5.17, 2.55, 1.91], "O46": [4.93, 7.05, 0.31], "O47": [6.6, 2.84, 7.31], "O48": [5.47, 1.95, 9.53], "O49": [8.61, 4.67, 10.46], "O50": [2.73, 6.84, 10.25], "O51": [7.82, 0.35, 8.64], "O52": [9.52, 8.58, 3.3], "O53": [3.47, 4.07, 9.98], "O54": [8.45, 3.22, 2.33], "O55": [2.49, 6.27, 7.48], "O56": [9.6, 10.63, 10.35], "O57": [7.67, 5.95, 6.82], "O58": [8.22, 11.07, 2.39], "O59": [10.66, 5.15, 7.08], "O60": [10.64, 6.65, 9.26], "O61": [1.75, 9.07, 8.59], "O62": [0.66, 3.79, 2.19], "O63": [6.53, 8.31, 3.24], "O64": [2.26, 9.52, 0.71], "O65": [1.62, 0.42, 9.66], "O66": [8.85, 3.56, 5.44], "O67": [9.93, 10.46, 5.32], "O68": [9.52, 8.97, 8.14], "O69": [0.2, 5.81, 4.02], "O70": [4.99, 6.31, 4.19], "Sn71": [1.95, 5.13, 3.09], "Sn72": [6.92, 5.88, 10.75], "Sn73": [9.34, 5.52, 5.63], "Sn74": [7.15, 1.9, 1.73], "Sn75": [8.64, 10.34, 6.86], "Sn76": [3.64, 7.3, 5.5], "Sn77": [6.51, 9.97, 2.09], "Sn78": [0.96, 10.14, 10.61], "Sn79": [3.13, 9.88, 2.65], "Sn80": [7.07, 3.28, 9.33], "Sn81": [10.19, 4.69, 9.04], "Sn82": [4.15, 3.81, 0.77], "Sn83": [4.93, 7.07, 2.36], "Sn84": [4.71, 2.22, 7.49], "Sn85": [6.59, 7.56, 7.84], "Sn86": [0.79, 0.98, 5.91], "Sn87": [2.92, 10.64, 7.94], "Sn88": [4.02, 8.39, 10.51], "Sn89": [3.98, 5.65, 8.75], "Sn90": [5.54, 10.44, 5.61], "Sn91": [6.33, 5.49, 5.34], "Sn92": [4.56, 2.13, 3.8], "Sn93": [0.55, 7.86, 4.03], "Sn94": [9.67, 4.19, 1.18], "Sn95": [8.71, 8.8, 10.06], "Sn96": [9.99, 10.62, 3.24], "Sn97": [6.08, -0.03, 9.67], "Sn98": [1.54, 1.96, 2.46], "Sn99": [2.0, 2.49, 9.81], "Sn100": [9.46, 1.25, 9.55], "Sn101": [8.16, 7.27, 2.6], "Sn102": [7.34, 2.36, 5.42], "Sn103": [0.69, 6.99, 0.25], "Sn104": [2.0, 4.42, 6.6], "Sn105": [0.64, 7.77, 7.4], "Ag106": [2.09, 8.39, 10.09]}}, "gap_in_hse06_ev": 2.41, "gap_in_r2scan_ev": 1.31, "levels": [{"charges": "+3/+2", "above_valence_edge_in_hse06_ev": 0.91, "below_conduction_edge_in_hse06_ev": 1.5, "above_valence_edge_in_r2scan_ev": 0.31}, {"charges": "+2/+1", "above_valence_edge_in_hse06_ev": 1.44, "below_conduction_edge_in_hse06_ev": 0.97, "above_valence_edge_in_r2scan_ev": 0.82}, {"charges": "+1/0", "above_valence_edge_in_hse06_ev": null, "below_conduction_edge_in_hse06_ev": null, "notes_on_hse06": ["Here there is no value, as a carrier is spread over the cell at charge 0."]}, {"charges": "0/−1", "above_valence_edge_in_hse06_ev": null, "below_conduction_edge_in_hse06_ev": null, "notes_on_hse06": ["Here there is no value, as a carrier is spread over the cell at charge 0 and −1."]}], "vertical_levels": [{"from_charge": "+3", "to_charge": "+2", "above_valence_edge_in_hse06_ev": 2.32, "below_conduction_edge_in_hse06_ev": 0.1}, {"from_charge": "+2", "to_charge": "+3", "above_valence_edge_in_hse06_ev": -0.56, "below_conduction_edge_in_hse06_ev": 2.98, "notes_on_hse06": ["Here it lies within the valence band."]}, {"from_charge": "+2", "to_charge": "+1", "above_valence_edge_in_hse06_ev": 2.41, "below_conduction_edge_in_hse06_ev": 0.01}, {"from_charge": "+1", "to_charge": "+2", "above_valence_edge_in_hse06_ev": 0.5, "below_conduction_edge_in_hse06_ev": 1.91}], "u_by_charge_in_hse06_ev": {"+2": 0.53}, "states_in_hse06": [{"charge": "+3", "unpaired_electrons": 0, "carriers": "on or beside the defect", "lowest_of_the_charges_tried_at_fermi_levels": "below 0.91 eV", "formation_energy_in_r2scan_ev": -0.36, "correction_included_in_hse06_ev": 1.82, "bonds_of_the_added_Ag": "O at 1.93, O at 1.94, O at 1.99, O at 2.10, O at 2.54 Å", "other_minima": [{"uncorrected_energy_over_this_in_hse06_ev": 0.09, "unpaired_electrons": 0}, {"uncorrected_energy_over_this_in_hse06_ev": 0.8, "unpaired_electrons": 2}], "unpaired_electrons_tried_in_either_method": [0, 2], "starts": {"HSE06": 3, "r²SCAN": 25}, "largest_force_ev_per_angstrom": 0.023, "relaxed_positions_of_atoms_that_moved_over_0.15_angstrom": {"O1": [1.97, 2.44, 5.75], "O3": [7.34, 0.22, 5.87], "O5": [7.66, 7.21, 9.28], "O8": [1.8, 6.79, 1.73], "O9": [3.91, 5.31, 2.13], "O10": [7.48, 8.62, 6.65], "O13": [4.04, 3.97, 7.13], "O14": [6.21, 5.05, 8.88], "O15": [4.49, 7.52, 8.85], "O17": [9.77, 7.27, 5.86], "O20": [2.58, 2.64, 0.76], "O21": [1.95, 8.01, 5.98], "O22": [6.59, 9.35, 9.39], "O26": [1.33, 9.72, 3.57], "O27": [10.19, 8.64, 0.13], "O29": [4.72, 8.89, 6.22], "O30": [2.44, -0.31, 6.55], "O31": [0.65, 4.86, 10.48], "O35": [6.76, 6.26, 1.74], "O36": [3.14, 1.73, 8.47], "O37": [5.28, 6.45, 6.76], "O40": [8.05, 5.91, 4.12], "O46": [4.81, 6.98, 0.24], "O47": [6.69, 2.7, 7.28], "O50": [2.3, 7.22, 9.94], "O52": [9.7, 8.56, 3.25], "O53": [3.52, 4.23, 9.97], "O55": [2.62, 5.95, 7.53], "O57": [8.03, 5.54, 6.73], "O59": [10.76, 4.75, 6.76], "O60": [10.26, 6.48, 8.8], "O61": [1.57, 9.43, 8.76], "O65": [1.55, 0.59, 9.84], "O66": [8.99, 3.25, 5.16], "O67": [10.01, 10.21, 5.39], "O68": [9.4, 9.06, 8.26], "O69": [0.4, 6.1, 3.87], "O70": [5.21, 6.42, 4.24], "Sn71": [2.02, 5.22, 2.97], "Sn73": [9.56, 5.16, 5.25], "Sn76": [3.72, 7.21, 5.38], "Sn81": [10.23, 4.53, 8.85], "Sn85": [5.92, 8.25, 7.77], "Sn86": [0.94, 0.8, 5.94], "Sn87": [2.85, 10.88, 8.21], "Sn89": [4.29, 5.44, 8.52], "Sn90": [5.34, 10.66, 5.51], "Sn91": [6.49, 5.5, 5.38], "Sn93": [0.53, 8.11, 4.48], "Sn95": [8.59, 8.95, 10.13], "Sn97": [6.07, 0.12, 9.81], "Sn99": [1.99, 2.66, 9.91], "Sn103": [0.55, 6.99, 0.28], "Sn104": [2.08, 4.23, 6.47], "Sn105": [-1.71, 7.27, 7.34], "Ag106": [1.87, 7.66, 8.04]}}, {"charge": "+2", "unpaired_electrons": 1, "carriers": "on or beside the defect", "lowest_of_the_charges_tried_at_fermi_levels": "above 0.91 eV and below 1.44 eV", "formation_energy_in_r2scan_ev": -0.05, "correction_included_in_hse06_ev": 0.94, "bonds_of_the_added_Ag": "O at 2.06, O at 2.11, O at 2.26, O at 2.28 Å", "atoms_with_most_spin": [{"atom": "Ag106", "spin": 0.51}, {"atom": "O55", "spin": 0.24, "from_the_added_atom_angstrom": 2.1, "bonds": "Sn at 2.02, Ag at 2.06, Sn at 2.12 Å"}, {"atom": "O21", "spin": 0.15, "from_the_added_atom_angstrom": 2.1, "bonds": "Sn at 1.99, Sn at 2.04, Ag at 2.11 Å"}], "other_minima": [{"uncorrected_energy_over_this_in_hse06_ev": 0.05, "unpaired_electrons": 1}], "unpaired_electrons_tried_in_either_method": [1], "starts": {"HSE06": 2, "r²SCAN": 17}, "largest_force_ev_per_angstrom": 0.021, "relaxed_positions_of_atoms_that_moved_over_0.15_angstrom": {"O1": [1.93, 2.49, 5.81], "O2": [2.77, 5.39, 4.92], "O3": [7.25, 0.25, 5.94], "O5": [7.62, 7.23, 9.08], "O6": [4.18, 10.44, 9.84], "O10": [7.51, 8.67, 6.59], "O15": [4.42, 7.65, 8.77], "O17": [9.86, 7.25, 5.68], "O21": [1.96, 7.97, 5.54], "O22": [6.63, 9.39, 9.31], "O27": [10.23, 8.58, 0.05], "O29": [4.71, 8.9, 6.21], "O30": [2.29, -0.36, 6.64], "O31": [0.59, 4.95, 10.5], "O35": [6.74, 6.22, 1.7], "O36": [3.08, 1.72, 8.47], "O37": [5.32, 6.51, 6.65], "O40": [8.02, 5.85, 4.11], "O46": [4.86, 7.1, 0.17], "O49": [8.53, 4.78, 10.3], "O52": [9.63, 8.54, 3.18], "O55": [2.59, 6.13, 7.45], "O57": [8.0, 5.54, 6.7], "O59": [10.71, 4.76, 6.82], "O60": [10.2, 6.56, 8.72], "O61": [2.04, 9.23, 9.12], "O64": [2.15, 9.51, 0.85], "O65": [1.38, 0.57, 9.72], "O66": [8.97, 3.12, 5.23], "O69": [0.33, 5.69, 3.89], "O70": [5.14, 6.29, 4.11], "Sn72": [6.86, 5.97, 10.6], "Sn73": [9.49, 5.03, 5.29], "Sn76": [3.77, 7.17, 5.35], "Sn81": [10.18, 4.6, 8.88], "Sn85": [5.97, 8.18, 7.75], "Sn86": [0.89, 0.84, 5.94], "Sn87": [2.87, 10.85, 8.25], "Sn88": [3.8, 8.5, 10.51], "Sn90": [5.27, 10.68, 5.55], "Sn95": [8.59, 8.9, 10.04], "Sn97": [6.08, 0.15, 9.82], "Sn99": [1.95, 2.6, 9.91], "Sn103": [0.67, 7.02, 0.39], "Sn104": [2.06, 4.29, 6.53], "Sn105": [-1.69, 7.32, 7.14], "Ag106": [1.34, 7.76, 7.55]}}, {"charge": "+1", "unpaired_electrons": 0, "carriers": "on or beside the defect", "lowest_of_the_charges_tried_at_fermi_levels": "above 1.44 eV", "formation_energy_in_r2scan_ev": 0.77, "correction_included_in_hse06_ev": 0.34, "bonds_of_the_added_Ag": "O at 2.22, O at 2.23, O at 2.36, O at 2.40 Å", "other_minima": [{"uncorrected_energy_over_this_in_hse06_ev": 0.24, "unpaired_electrons": 0}], "unpaired_electrons_tried_in_either_method": [0, 2], "starts": {"HSE06": 2, "r²SCAN": 13}, "largest_force_ev_per_angstrom": 0.014, "relaxed_positions_of_atoms_that_moved_over_0.15_angstrom": {"O1": [1.91, 2.5, 5.81], "O2": [2.74, 5.35, 4.87], "O3": [7.23, 0.24, 5.92], "O5": [7.59, 7.23, 9.08], "O6": [4.19, 10.46, 9.84], "O10": [7.5, 8.68, 6.58], "O12": [10.57, 2.46, 10.79], "O15": [4.45, 7.65, 8.82], "O17": [9.8, 7.24, 5.62], "O21": [1.92, 7.97, 5.44], "O22": [6.63, 9.41, 9.31], "O27": [10.22, 8.59, 0.04], "O29": [4.69, 8.88, 6.24], "O30": [2.29, -0.34, 6.64], "O31": [0.58, 4.96, 10.48], "O35": [6.73, 6.18, 1.72], "O36": [3.09, 1.72, 8.49], "O37": [5.35, 6.5, 6.7], "O40": [7.99, 5.83, 4.1], "O49": [8.51, 4.78, 10.31], "O52": [9.62, 8.54, 3.16], "O55": [2.69, 6.15, 7.33], "O57": [8.0, 5.54, 6.7], "O59": [10.71, 4.77, 6.81], "O60": [10.14, 6.56, 8.74], "O61": [2.08, 9.27, 9.19], "O62": [0.71, 3.78, 2.02], "O64": [2.12, 9.52, 0.86], "O65": [1.34, 0.59, 9.69], "O66": [8.96, 3.12, 5.23], "O68": [9.44, 9.11, 8.18], "O69": [0.29, 5.67, 3.84], "Sn72": [6.84, 5.98, 10.62], "Sn73": [9.47, 5.04, 5.28], "Sn76": [3.68, 7.12, 5.45], "Sn81": [10.18, 4.62, 8.85], "Sn85": [5.98, 8.17, 7.76], "Sn86": [0.88, 0.85, 5.93], "Sn87": [2.87, 10.86, 8.26], "Sn88": [3.79, 8.51, 10.52], "Sn90": [5.26, 10.65, 5.55], "Sn95": [8.58, 8.9, 10.04], "Sn97": [6.08, 0.16, 9.82], "Sn99": [1.94, 2.62, 9.9], "Sn105": [-1.67, 7.34, 7.12], "Ag106": [1.25, 8.01, 7.56]}}, {"charge": "0", "unpaired_electrons": 1, "carriers": "some spread over the cell", "bonds_of_the_added_Ag": "O at 2.22, O at 2.22, O at 2.36, O at 2.40 Å", "atoms_with_most_spin": [{"atom": "Sn90", "spin": 0.03, "from_the_added_atom_angstrom": 5.2, "bonds": "O at 1.97, O at 1.98, O at 2.05, O at 2.05, O at 2.07 Å"}], "other_minima": [{"uncorrected_energy_over_this_in_hse06_ev": 0.15, "unpaired_electrons": 1}], "unpaired_electrons_tried_in_either_method": [1], "starts": {"HSE06": 3, "r²SCAN": 16}, "largest_force_ev_per_angstrom": 0.011, "relaxed_positions_of_atoms_that_moved_over_0.15_angstrom": {"O1": [1.91, 2.51, 5.81], "O2": [2.74, 5.35, 4.87], "O3": [7.24, 0.24, 5.92], "O5": [7.59, 7.23, 9.08], "O6": [4.18, 10.46, 9.85], "O10": [7.5, 8.67, 6.57], "O12": [10.58, 2.47, 10.79], "O15": [4.45, 7.66, 8.82], "O17": [9.8, 7.24, 5.62], "O21": [1.91, 7.97, 5.44], "O22": [6.63, 9.41, 9.31], "O27": [10.22, 8.6, 0.04], "O29": [4.68, 8.88, 6.24], "O30": [2.3, -0.34, 6.64], "O31": [0.58, 4.96, 10.48], "O35": [6.73, 6.19, 1.72], "O36": [3.09, 1.72, 8.48], "O37": [5.34, 6.5, 6.7], "O40": [7.99, 5.83, 4.1], "O49": [8.52, 4.78, 10.31], "O52": [9.61, 8.54, 3.16], "O55": [2.68, 6.15, 7.33], "O57": [8.0, 5.54, 6.71], "O59": [10.71, 4.77, 6.8], "O60": [10.15, 6.57, 8.74], "O61": [2.07, 9.27, 9.19], "O62": [0.72, 3.79, 2.01], "O64": [2.12, 9.52, 0.86], "O65": [1.34, 0.59, 9.69], "O66": [8.98, 3.12, 5.22], "O68": [9.44, 9.11, 8.18], "O69": [0.29, 5.68, 3.83], "Sn72": [6.84, 5.98, 10.62], "Sn73": [9.48, 5.04, 5.28], "Sn76": [3.67, 7.13, 5.45], "Sn81": [10.19, 4.62, 8.85], "Sn85": [5.98, 8.17, 7.76], "Sn86": [0.89, 0.85, 5.93], "Sn87": [2.87, 10.85, 8.26], "Sn88": [3.79, 8.51, 10.52], "Sn90": [5.26, 10.64, 5.54], "Sn95": [8.57, 8.9, 10.04], "Sn97": [6.08, 0.16, 9.82], "Sn99": [1.94, 2.62, 9.9], "Sn104": [2.08, 4.32, 6.52], "Sn105": [-1.67, 7.34, 7.12], "Ag106": [1.25, 8.01, 7.56]}}, {"charge": "−1", "unpaired_electrons": 0, "carriers": "some spread over the cell", "bonds_of_the_added_Ag": "O at 2.21, O at 2.22, O at 2.37, O at 2.40 Å", "unpaired_electrons_tried_in_either_method": [0], "starts": {"HSE06": 3, "r²SCAN": 13}, "largest_force_ev_per_angstrom": 0.011, "relaxed_positions_of_atoms_that_moved_over_0.15_angstrom": {"O1": [1.92, 2.5, 5.81], "O2": [2.74, 5.35, 4.87], "O3": [7.24, 0.24, 5.92], "O5": [7.59, 7.23, 9.09], "O6": [4.17, 10.47, 9.86], "O10": [7.5, 8.67, 6.57], "O12": [10.58, 2.46, 10.79], "O15": [4.44, 7.66, 8.82], "O17": [9.79, 7.23, 5.62], "O21": [1.9, 7.97, 5.44], "O22": [6.63, 9.4, 9.32], "O27": [10.21, 8.6, 0.04], "O29": [4.66, 8.88, 6.25], "O30": [2.3, -0.35, 6.64], "O31": [0.59, 4.96, 10.48], "O35": [6.73, 6.18, 1.73], "O36": [3.08, 1.72, 8.48], "O37": [5.34, 6.49, 6.71], "O40": [7.98, 5.83, 4.11], "O49": [8.53, 4.78, 10.32], "O52": [9.61, 8.55, 3.16], "O55": [2.68, 6.15, 7.34], "O57": [8.01, 5.52, 6.72], "O59": [10.72, 4.78, 6.8], "O60": [10.15, 6.57, 8.74], "O61": [2.07, 9.26, 9.19], "O62": [0.72, 3.79, 2.0], "O64": [2.11, 9.52, 0.87], "O65": [1.34, 0.58, 9.69], "O66": [8.99, 3.11, 5.22], "O68": [9.44, 9.11, 8.18], "O69": [0.29, 5.67, 3.83], "Sn72": [6.85, 5.98, 10.62], "Sn73": [9.48, 5.04, 5.28], "Sn76": [3.67, 7.13, 5.45], "Sn81": [10.19, 4.62, 8.85], "Sn85": [5.97, 8.18, 7.76], "Sn86": [0.89, 0.85, 5.93], "Sn87": [2.87, 10.85, 8.26], "Sn88": [3.79, 8.51, 10.53], "Sn90": [5.26, 10.64, 5.54], "Sn95": [8.57, 8.9, 10.05], "Sn97": [6.07, 0.16, 9.82], "Sn99": [1.94, 2.61, 9.9], "Sn104": [2.08, 4.32, 6.52], "Sn105": [-1.68, 7.34, 7.13], "Ag106": [1.24, 8.02, 7.56]}}]}